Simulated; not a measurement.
{"formula": "Mg14GaSn", "space_group": "Amm2", "property": "relaxed structure and formation energy", "method": {"name": "r²SCAN", "program": "dft", "known_error": "On alloys and other crystals with few anions or none in our tests, it missed measured formation enthalpies by 0.05 eV per atom and volumes by 1.5% on average. Its competing phases and elements may have used any of our builds. Put on one zero, their energies agreed within 0.13 meV per atom in nine of ten, but about one magnetic run in fifty ended in another state."}, "notes": ["A learned potential took the relaxation's first steps, and DFT finished it. No distortion of lower symmetry was looked for, except any that an order of spins or orbitals brings, so the crystal may be unstable against one.", "The values with spin–orbit coupling rest on a further run, with no atom moved. All the others leave it out.", "The hull is built from a list of measured and predicted phases of these elements, in the same method. Most of those were relaxed by a learned potential and then loosely by DFT, which in a few left the potential's cell as it was.", "The states at the Fermi level are averaged over about 0.1 eV.", "A label such as Mg1 counts that element's sites, in the structure's order.", "The formation energy is relative to hcp Mg, α-Ga and grey Sn.", "The relaxed crystal is itself among the listed phases, one from the Materials Project.", "r²SCAN puts grey tin, the reference for Sn, about 0.1 eV per atom too far below white tin, the metal (against the real difference in Mehl et al., arXiv:2010.07168). So a metal's formation energy can be about 0.1 eV too high for each Sn atom, as our fit to measured intermetallics also finds, with a wide scatter. That changes its energy above the hull only where elemental Sn is a competing phase."], "values": {"formation_energy_eV_per_atom": -0.023, "energy_above_hull_meV_per_atom": 57, "cohesive_energy_eV_per_atom": 1.9, "band_gap_eV": 0.0, "states_at_fermi_level_per_eV_per_atom": 0.38, "unenhanced_sommerfeld_coefficient_mJ_per_K2_per_mol_of_atoms": 0.9, "density_g_per_cm3": 2.48, "volume_Å3_per_atom": 22.14, "magnetic_order": "none", "formation_energy_with_spin_orbit_eV_per_atom": -0.023, "band_gap_with_spin_orbit_eV": 0.0, "states_at_fermi_level_with_spin_orbit_per_eV_per_atom": 0.38, "dimensions_of_bonding": 3, "is_polar": true, "nearest_neighbours_Å": {"Mg–Ga": 3.07, "Mg–Mg": 3.09, "Mg–Sn": 3.09}, "neighbours": {"Mg1, Mg2 and Mg5": "12 Mg at 3.13 to 3.21 Å [anticuboctahedron]", "Mg3": "11 Mg at 3.13 to 3.20 Å and 1 Sn at 3.14 Å [anticuboctahedron]", "Mg4": "1 Ga at 3.08 Å and 11 Mg at 3.11 to 3.20 Å [anticuboctahedron]", "Mg6": "8 Mg at 3.09 to 3.21 Å, 2 Ga at 3.10 and 3.20 Å and 2 Sn at 3.12 and 3.18 Å [anticuboctahedron]", "Mg7": "1 Ga at 3.07 Å, 1 Sn at 3.09 Å and 10 Mg at 3.09 to 3.26 Å [anticuboctahedron]", "Ga": "10 Mg at 3.07 to 3.20 Å and 2 Sn at 3.20 Å [anticuboctahedron]", "Sn": "10 Mg at 3.09 to 3.18 Å and 2 Ga at 3.20 Å [anticuboctahedron]"}, "lowest_mixture_of_other_formulas": [{"formula": "Mg", "share_of_atoms": 0.594}, {"formula": "Mg5Ga2", "space_group": "Ibam", "share_of_atoms": 0.219, "formation_energy_eV_per_atom": -0.142, "structure_is_from": "the Materials Project"}, {"formula": "Mg2Sn", "space_group": "Fm-3m", "share_of_atoms": 0.188, "formation_energy_eV_per_atom": -0.26, "structure_is_from": "the Materials Project"}], "energy_above_that_mixture_meV_per_atom": 57}, "structure": {"cell": {"a": 10.186, "b": 6.407, "c": 10.854}, "sites": [["Mg", "2a", 0, 0, 0], ["Mg", "2a", 0, 0, 0.4992], ["Mg", "4c", 0.2489, 0, 0.6701], ["Mg", "4c", 0.2529, 0, 0.1691], ["Mg", "4d", 0, 0.2493, 0.2515], ["Mg", "4e", 0.5, 0.2494, 0.7493], ["Mg", "8f", 0.2572, 0.2455, 0.9206], ["Ga", "2b", 0.5, 0, 0.0048], ["Sn", "2b", 0.5, 0, 0.5022]], "relaxed_in": "r²SCAN", "before_relaxation": {"source": "a calculated one from the Alexandria database", "space_group": "Amm2", "cell": {"a": 10.139, "b": 6.476, "c": 10.974}, "sites": [["Mg", "2a", 0, 0, 0], ["Mg", "2a", 0, 0, 0.4989], ["Mg", "4c", 0.2503, 0, 0.6689], ["Mg", "4c", 0.2548, 0, 0.1672], ["Mg", "4d", 0, 0.2489, 0.251], ["Mg", "4e", 0.5, 0.2493, 0.7487], ["Mg", "8f", 0.2567, 0.2454, 0.9188], ["Ga", "2b", 0.5, 0, 0.0027], ["Sn", "2b", 0.5, 0, 0.5011]]}}, "notes_on_the_results": {"notes": ["Another structure of this formula, one from the Materials Project in space group P-6m2, lies 11 meV per atom below the crystal. That structure has a formation energy of −0.034 eV per atom and 22.0 Å³ per atom, and is listed with 16 atoms in its primitive cell. On its own mesh of k-points, that structure's gap is zero in r²SCAN.", "No moments survive from a start with parallel spins."]}, "run_times": {"relaxation_and_ground_state": ["The learned potential PET-MAD, first guess at the structure, which DFT may not use (16 atoms): 13 s on 4 vCPUs (AMD EPYC).", "r²SCAN single point, 2 runs (16 atoms): 23 s (108 k-points, light settings) and 42 s (32 k-points, spin-polarised) on 4 vCPUs (Intel Xeon).", "r²SCAN single point (16 atoms, 108 k-points, spin-polarised, light settings): 32 s on 16 vCPUs (Intel Xeon).", "r²SCAN relaxation, 3 runs (16 atoms): from 16 s (108 k-points, 4 steps) to 60 s (648 k-points, 6 steps) on 16 vCPUs (Intel Xeon), summing to 1.8 min.", "r²SCAN single point with band energies (16 atoms, 144 k-points, bands at 126 k-points): 39 s on 16 vCPUs (Intel Xeon).", "r²SCAN single point with density of states (16 atoms, 75 k-points, 600-point k-mesh for the density of states): 26 s on 16 vCPUs (Intel Xeon).", "r²SCAN+SOC single point with density of states (16 atoms, 75 k-points, 600-point k-mesh for the density of states): 65 s on 16 vCPUs (Intel Xeon).", "Together these used 77 vCPU-minutes."]}}